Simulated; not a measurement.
{"material": "amorphous SiO₂/largely crystalline HfO₂ with an oxide layer of 50% Ga and 50% Sn, at 3.6×10¹⁴ cations/cm²", "family": "thinner and thicker dipole layers between amorphous silica and largely crystalline hafnia", "design": {"dopant": "Sn", "codopant": "Ga", "share": 50, "cations": 4}, "added_cations_1e14_per_cm2": {"Ga": 1.81, "Sn": 1.81}, "method": "Learned potentials made this structure. NEP89 quenched the two films, and PET-MAD relaxed them, and then, with every mass set to 25 u, melted the middle of the stack at 5000 K, held it at 3200 K for 4.5 ps, cooled it to 1400 K in 9 ps and then to 100 K, and relaxed it. r²SCAN at 500 eV (PAW, Γ point, dipole correction) then relaxed it for up to 12 steps, towards 0.12 eV/Å. Atoms tagged 0 stayed where the potentials put them, and those tagged 2 moved as one body. The undoped stacks' and crystalline oxides' values were calculated beforehand in the DFT code, with the same PAW files. A threshold shift is the vacuum step of a blank, which is the same stack with a layer of HfO₂, less this stack's. The blank's layer has as many cations as this one. What HSE06 adds to the blank is taken from a blank with eight. No cell was tested for whether bonds still join the silica to the hafnia.", "check_against_measurements": "At this dose the method failed its check. With La, Al and Y, mean shifts from the blank were 0.165 V off, where predicting no shift gives 0.166, though the three came out in the measured order. From the stack with no layer, which wasn't the check's zero, they were 0.05 V off. The measured values were interpolated or scaled from other doses, and the other elements and quantities are unchecked at this one. No measured shift was compared for Ga. No measured shift was compared for Sn.", "limits": "There is no silicon channel, gate metal or fixed charge, and the layer was put at the interface by hand. The potentials have no explicit long-range electrostatics. PET-MAD's energies favour large dipoles more than r²SCAN's do, so it probably exaggerates differences between layers. The slab's free faces can set its gap. The melt's height is fixed by an assumed volume for each oxide, which the added thickness mostly repeats.", "note": "This is one small glass. Its step scatters from glass to glass by 0.6 to 1.2 V, depending on the layer, so only the mean of many is a prediction. A state's shares are as the DFT code divides it among the atoms, and another division would give other shares.", "zero_of_the_shifts": "The blank only adds HfO₂ to HfO₂, which should shift nothing, yet its vacuum step lies 0.21 ± 0.05 V from that of the stack with no layer, for an unknown cause. So the zero of these shifts is unsure by about that much, and those from the blank were mostly more negative than the measured ones.", "threshold_shift_of_all_cells_V": {"mean": 0.028, "standard_error": 0.079, "cells": 119, "mean_from_the_stack_with_no_layer": 0.277}, "r2SCAN": {"vacuum_step_hafnia_less_silica_eV": -1.868, "slab_gap_eV": 3.659, "highest_filled_state_shares": {"O": 0.95, "Si": 0.0, "Hf": 0.02, "Sn": 0.02, "Ga": 0.0}, "lowest_empty_state_shares": {"O": 0.53, "Si": 0.04, "Hf": 0.14, "Sn": 0.26, "Ga": 0.03}, "threshold_shift_V": -0.052, "largest_force_left_eV_per_angstrom": 1.265, "dopants": {"Ga": {"effective_coordination_number": 3.76, "oxygen_bond_angstrom": 1.871, "share_of_its_oxygens_on_Si": 0.62, "share_of_its_oxygens_on_Hf": 0.62}, "Sn": {"effective_coordination_number": 4.32, "oxygen_bond_angstrom": 1.992, "share_of_its_oxygens_on_Si": 0.4, "share_of_its_oxygens_on_Hf": 0.8}}, "Si_O_Si_bridges": 41, "oxygens_on_one_Si": 15, "O_O_bonds": 0}, "structure_from_the_learned_potentials": {"cell_angstrom": [10.5, 10.5, 27.0], "elements": "O O O O O O O O Si O Si O O O Si O Si O O Si O Si O O Si Si Si O O O Si O O O Si O Si O O O Si O O O O O O O O Si Si Si Si O Si O O O O Si O O Si O Si O Si O O O Si Si Hf O O Hf Hf O O O O Hf O O O O O Hf O Hf O O O O Hf O O Hf O Hf O Hf O O O O O O Hf O O O O Hf Hf Hf O Hf O O Hf O O O Hf O Hf O O O Hf Hf O O Hf O Hf O O O Hf O Hf O O O Sn O O O Ga Ga O O Sn", "tags": "00101010110110110010100000011110010101010110100010100010111100111010101121212222121221211112112121121212221122221211212211212212212211211112121111111111111", "positions_angstrom": [[5.346, 7.885, 5.334], [6.791, 5.822, 5.735], [8.384, 9.886, 9.962], [0.037, 2.566, 6.55], [3.765, 5.853, 13.709], [3.437, 4.273, 7.969], [6.054, 5.582, 12.206], [1.665, 0.792, 5.582], [3.186, 8.934, 10.967], [6.077, 0.704, 10.062], [1.586, 2.216, 6.344], [7.615, 5.052, 10.065], [9.504, 7.63, 10.31], [2.336, 8.826, 7.08], [7.576, 0.657, 9.406], [1.808, 3.508, 9.868], [7.77, 0.373, 6.183], [4.191, 5.452, 5.71], [4.788, 1.865, 12.125], [1.474, 7.513, 7.557], [3.491, 0.026, 10.684], [8.383, 5.905, 6.004], [7.542, 0.557, 7.778], [5.347, 9.317, 7.53], [9.937, 8.491, 5.794], [5.214, 8.133, 8.645], [2.143, 9.734, 5.719], [2.158, 5.21, 15.908], [9.178, 8.228, 14.778], [4.007, 8.214, 9.724], [0.472, 0.517, 16.965], [5.153, 6.782, 7.73], [8.458, 3.424, 7.869], [3.8, 0.102, 14.546], [2.932, 2.97, 8.784], [6.449, 10.305, 14.195], [5.375, 6.476, 6.133], [9.384, 3.703, 17.586], [8.534, 5.994, 7.629], [1.564, 8.538, 11.005], [9.028, 3.075, 6.372], [8.671, 5.603, 12.592], [10.088, 4.728, 9.167], [8.937, 9.77, 5.884], [0.845, 5.831, 11.1], [9.098, 7.178, 5.258], [3.725, 9.862, 5.278], [1.899, 6.135, 6.777], [8.474, 1.898, 10.011], [8.52, 4.809, 8.74], [5.422, 5.756, 13.719], [2.922, 4.879, 6.538], [5.168, 9.394, 5.902], [10.449, 7.977, 7.249], [8.001, 8.397, 10.448], [0.84, 8.941, 5.015], [6.678, 8.02, 9.496], [10.197, 3.523, 11.508], [9.34, 1.298, 12.512], [0.569, 4.401, 10.366], [6.382, 10.398, 5.469], [2.355, 1.893, 7.73], [0.614, 7.334, 10.426], [4.137, 2.329, 9.604], [8.851, 2.413, 11.495], [8.192, 1.866, 5.675], [4.633, 1.198, 10.653], [2.261, 3.598, 5.746], [1.445, 7.075, 9.064], [8.988, 4.465, 5.52], [2.357, 6.064, 14.479], [7.469, 4.93, 11.73], [4.054, 2.201, 21.56], [4.35, 2.355, 15.639], [2.765, 3.954, 21.93], [5.675, 7.384, 16.767], [1.388, 3.953, 20.46], [0.266, 9.204, 20.163], [8.046, 5.696, 19.969], [8.04, 9.198, 19.969], [9.519, 0.467, 17.89], [4.05, 9.201, 21.56], [1.268, 10.175, 13.552], [5.519, 5.702, 20.162], [5.204, 7.451, 21.981], [6.94, 3.902, 18.302], [2.792, 9.202, 19.977], [5.706, 3.938, 16.446], [1.009, 5.77, 13.678], [0.482, 3.968, 16.384], [1.153, 9.503, 16.575], [8.01, 7.45, 21.921], [4.356, 8.907, 16.269], [7.572, 8.33, 11.998], [1.387, 7.454, 20.462], [6.023, 7.162, 14.43], [2.759, 0.452, 21.931], [2.962, 9.084, 17.802], [1.726, 7.343, 18.059], [4.056, 5.701, 21.558], [6.93, 0.443, 18.394], [6.639, 3.953, 20.455], [4.073, 0.478, 17.652], [10.451, 7.454, 21.985], [5.206, 3.952, 21.982], [2.762, 7.454, 21.933], [1.373, 2.0, 16.564], [1.632, 4.063, 18.249], [9.299, 9.201, 21.553], [2.796, 5.705, 19.976], [0.268, 2.204, 20.164], [5.515, 9.204, 20.165], [7.105, 5.704, 16.481], [9.301, 2.203, 21.553], [5.423, 0.22, 15.884], [0.308, 1.32, 13.859], [5.202, 0.453, 21.984], [3.008, 2.142, 17.851], [8.009, 0.454, 21.918], [10.449, 0.452, 21.982], [0.117, 7.75, 15.989], [6.904, 9.132, 16.374], [8.012, 3.955, 21.93], [7.0, 7.466, 18.37], [6.632, 0.453, 20.452], [8.042, 2.21, 19.969], [8.144, 9.31, 17.931], [0.271, 5.704, 20.169], [10.453, 3.951, 21.984], [1.571, 0.469, 18.378], [1.385, 0.453, 20.46], [9.3, 5.7, 21.555], [6.76, 2.069, 16.354], [10.185, 3.444, 14.572], [6.635, 7.453, 20.452], [4.191, 3.764, 17.896], [3.076, 5.685, 17.847], [4.229, 7.444, 18.265], [10.079, 5.805, 16.381], [2.794, 2.199, 19.978], [8.485, 5.724, 17.798], [5.516, 2.204, 20.164], [8.037, 2.144, 17.867], [9.44, 7.796, 17.648], [4.564, 5.743, 16.445], [3.684, 8.56, 12.449], [7.407, 8.628, 13.933], [10.059, 0.739, 15.58], [2.128, 7.656, 14.922], [1.925, 2.512, 13.485], [10.109, 4.726, 13.25], [2.738, 9.191, 13.884], [5.798, 4.395, 14.482], [7.613, 3.321, 12.01], [3.73, 1.941, 13.769]]}, "structure_after_r2SCAN": {"cell_angstrom": [10.5, 10.5, 27.0], "elements": "O O O O O O O O Si O Si O O O Si O Si O O Si O Si O O Si Si Si O O O Si O O O Si O Si O O O Si O O O O O O O O Si Si Si Si O Si O O O O Si O O Si O Si O Si O O O Si Si Hf O O Hf Hf O O O O Hf O O O O O Hf O Hf O O O O Hf O O Hf O Hf O Hf O O O O O O Hf O O O O Hf Hf Hf O Hf O O Hf O O O Hf O Hf O O O Hf Hf O O Hf O Hf O O O Hf O Hf O O O Sn O O O Ga Ga O O Sn", "tags": "00101010110110110010100000011110010101010110100010100010111100111010101121212222121221211112112121121212221122221211212211212212212211211112121111111111111", "positions_angstrom": [[5.346, 7.885, 5.334], [6.791, 5.822, 5.735], [8.378, 9.852, 9.987], [0.037, 2.566, 6.55], [3.527, 5.632, 13.36], [3.437, 4.273, 7.969], [5.904, 5.246, 12.018], [1.665, 0.792, 5.582], [3.259, 8.917, 11.019], [6.098, 0.68, 10.02], [1.586, 2.216, 6.344], [7.595, 4.959, 10.045], [9.563, 7.616, 10.256], [2.336, 8.826, 7.08], [7.6, 0.63, 9.394], [1.81, 3.514, 9.857], [7.77, 0.373, 6.183], [4.191, 5.452, 5.71], [4.92, 1.923, 12.046], [1.474, 7.513, 7.557], [3.544, 0.012, 10.752], [8.383, 5.905, 6.004], [7.542, 0.557, 7.778], [5.347, 9.317, 7.53], [9.937, 8.491, 5.794], [5.214, 8.133, 8.645], [2.143, 9.734, 5.719], [2.045, 4.989, 15.637], [9.134, 7.938, 14.509], [4.047, 8.208, 9.752], [0.358, 0.215, 16.669], [5.153, 6.782, 7.73], [8.458, 3.424, 7.869], [4.057, 0.253, 14.379], [2.932, 2.97, 8.784], [6.538, 10.01, 13.964], [5.375, 6.476, 6.133], [9.317, 3.341, 17.307], [8.534, 5.994, 7.629], [1.64, 8.506, 11.059], [9.028, 3.075, 6.372], [8.49, 5.52, 12.602], [10.094, 4.783, 9.159], [8.937, 9.77, 5.884], [0.873, 5.829, 11.124], [9.098, 7.178, 5.258], [3.725, 9.862, 5.278], [1.899, 6.135, 6.777], [8.54, 1.85, 9.963], [8.52, 4.809, 8.74], [5.173, 5.414, 13.465], [2.922, 4.879, 6.538], [5.168, 9.394, 5.902], [10.449, 7.977, 7.249], [8.028, 8.32, 10.34], [0.84, 8.941, 5.015], [6.724, 7.993, 9.37], [10.197, 3.557, 11.458], [9.607, 1.194, 12.343], [0.586, 4.422, 10.338], [6.382, 10.398, 5.469], [2.355, 1.893, 7.73], [0.67, 7.344, 10.433], [4.13, 2.298, 9.583], [8.969, 2.325, 11.441], [8.192, 1.866, 5.675], [4.674, 1.191, 10.635], [2.261, 3.598, 5.746], [1.49, 7.084, 9.07], [8.988, 4.465, 5.52], [2.264, 5.961, 14.301], [7.404, 4.743, 11.671], [4.013, 1.856, 21.213], [4.044, 2.423, 15.699], [2.724, 3.61, 21.583], [5.577, 7.069, 16.423], [1.348, 3.608, 20.113], [0.226, 8.859, 19.816], [8.005, 5.352, 19.622], [8.0, 8.854, 19.622], [9.455, 0.112, 17.657], [4.01, 8.856, 21.214], [1.479, 10.063, 13.641], [5.479, 5.358, 19.815], [5.164, 7.107, 21.634], [6.894, 3.547, 17.982], [2.752, 8.857, 19.63], [5.551, 3.68, 16.328], [0.703, 6.006, 13.765], [0.426, 3.667, 16.151], [0.974, 9.181, 16.307], [7.97, 7.105, 21.574], [4.297, 8.658, 15.846], [7.495, 8.04, 11.828], [1.347, 7.11, 20.115], [5.877, 6.763, 14.194], [2.719, 0.107, 21.584], [2.867, 8.806, 17.443], [1.647, 7.037, 17.842], [4.016, 5.356, 21.211], [6.847, 0.067, 17.954], [6.599, 3.608, 20.108], [4.011, 0.151, 17.348], [10.41, 7.109, 21.638], [5.166, 3.607, 21.635], [2.722, 7.11, 21.586], [1.296, 1.667, 16.187], [1.592, 3.714, 17.914], [9.258, 8.856, 21.206], [2.755, 5.36, 19.629], [0.228, 1.859, 19.817], [5.474, 8.859, 19.818], [6.984, 5.331, 16.131], [9.26, 1.858, 21.206], [5.58, -0.073, 15.71], [0.494, 1.212, 13.775], [5.162, 0.108, 21.637], [2.97, 1.857, 17.508], [7.968, 0.11, 21.571], [10.408, 0.108, 21.635], [0.099, 7.363, 15.601], [6.891, 8.698, 16.033], [7.971, 3.61, 21.584], [6.93, 7.1, 18.022], [6.591, 0.109, 20.105], [8.002, 1.866, 19.622], [8.158, 8.92, 17.601], [0.231, 5.36, 19.822], [10.413, 3.606, 21.637], [1.526, 0.18, 18.024], [1.345, 0.108, 20.113], [9.26, 5.356, 21.208], [6.614, 1.803, 16.023], [10.201, 3.298, 14.305], [6.594, 7.108, 20.105], [4.164, 3.586, 17.856], [3.001, 5.395, 17.56], [4.153, 7.186, 17.883], [9.95, 5.447, 16.115], [2.754, 1.855, 19.631], [8.384, 5.397, 17.459], [5.476, 1.859, 19.817], [7.994, 1.787, 17.494], [9.381, 7.417, 17.304], [4.451, 5.436, 16.119], [3.822, 8.488, 12.464], [7.347, 8.266, 13.733], [9.874, 0.568, 15.354], [2.248, 7.506, 14.857], [2.068, 2.487, 13.402], [10.003, 4.713, 13.166], [3.03, 9.182, 13.962], [5.294, 3.913, 14.156], [7.695, 3.163, 12.002], [3.949, 2.188, 13.718]]}, "run_times": ["melt and quench of 2 cells with the learned potential PET-MAD, 64 runs (155 atoms): 1,915 to 4,981 s each on 4 vCPUs (AMD EPYC, Intel Xeon).", "r²SCAN relaxation, 128 runs (155 atoms): 108 to 999 s each on 16 vCPUs (AMD EPYC, Intel Xeon).", "HSE06 single point, 4 runs (155 atoms): 549 to 798 s each on 16 vCPUs (AMD EPYC, Intel Xeon)."]}